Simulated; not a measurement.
{"material": "TiRh₃ on 6H-SiC(0001)", "family": "contacts to silicon carbide", "design": {"semiconductor": "6H-SiC", "face": "(0001)", "contact": "TiRh3"}, "name": "TiRh₃ on 6H-SiC(0001)", "semiconductor": "6H-SiC", "semiconductor_face": "(0001)", "contact": "TiRh3", "contact_structure": "relaxed from COD 1537861", "contact_space_group": "Pm-3m", "spin": "none, so any magnetic order is left out", "terminating_element": null, "segregated_element": null, "method": "Periodic cells of alternating semiconductor and contact, each with two interfaces and its own orientation of the contact, which takes the strain. The learned potential PET-MAD chose each cell's endings and arrangement. Our DFT code then relaxed all but the semiconductor's middle in r²SCAN (PAW, 480 eV). A barrier joins r²SCAN's Fermi level to the bulk's HSE06 band edges through the electrostatic potential in that middle, with spin–orbit coupling in the valence edge. It is the named face's, and the interface energy is the mean of that face's and the opposite one's. The interface energy is against the bulk semiconductor and the strained contact, whose strain energy is the learned potential's, at the chemical potentials given, which are in the middle of any range that is left free, and against the pure element for any added atoms. That with no reservoir has each cell at the potentials that favour it least, of those that the two crystals allow. A relaxation has settled once its forces are under 0.12 eV/Å and the next step promises under 0.03 eV, or once they are under 0.35 eV/Å and two steps have gained under 0.03 eV.", "check_against_measurements": {"summary": "This method failed its comparison with measurements on such contacts. Against 8 published barriers of cleanly laid or reacted contacts on bare 6H-SiC, it was 0.39 eV off (root mean square), and 0.18 eV too high on average. Seven more, on oxygen-covered 3C-SiC, were 0.71 eV too low. Over all 15, the difference between two contacts was 0.51 eV off, which is worse than the 0.41 eV of predicting none, and had the right sign in only 12 of 23 pairs that differ by 0.2 eV or more. Most compounds, and interface energies, are unchecked. The calculated gaps are 0.11 to 0.14 eV under the measured ones in Hara's thesis (Kyoto University). So these values are this method's, and aren't known to be a real contact's.", "properties": {}}, "notes": ["with one cell, the barrier is that of the arrangement found, and another search could give a different one", "on this polar face the barrier is rough, as the potential's slope in the semiconductor's middle is followed in a straight line to the face", "every interface is clean and at 0 K; the search lets the outer 3 to 4 Å of each crystal mix, which for a reactive metal can take up most or all of the contact, as that may be only 11 Å thick", "the search is short and can miss the lowest arrangement, and the barriers have no image lowering or band bending", "the k-mesh is shifted to leave out the zone's centre, so states at a band's very edge aren't sampled; a negative barrier means that the Fermi level lies in the band, and its size is rough", "VASP supplied the band edges' small steps from the k-mesh to the true extrema, and the spin–orbit shift", "the search could add or remove outer atoms, so the element that meets the contact needn't be the one that usually ends this face"], "electron_barrier_eV": 1.18, "hole_barrier_eV": 1.73, "hse06_band_gap_eV": 2.91, "interface_energy_J_per_m2": 0.34, "interface_energy_with_no_reservoir_J_per_m2": 1.21, "values_are": "means over the cells", "cells_without_a_result": 0, "barrier_standard_error_eV": 0.27, "barrier_standard_error_is": "from the 0.27 eV by which such a contact's cells usually scatter", "chemical_potentials_against_the_elements_eV": {"Si": -0.36, "C": -0.36, "Ti": -1.35, "Rh": -0.45}, "cells": [{"contact_face": "(111)", "contact_strains_percent": [-1.4, -1.4], "area_angstrom2": 24.6, "formula": "C24Rh17Si29Ti5", "electron_barrier_eV": 1.18, "hole_barrier_eV": 1.73, "interface_energy_J_per_m2": 0.34, "rough_electron_barrier_at_the_opposite_face_eV": 1.22, "k_mesh": [6, 6, 1], "largest_force_eV_per_angstrom": 0.072, "relaxation_settled": true, "thickest_mixed_layer_angstrom": 0.9, "contact_atoms": 22, "contact_atoms_over_3.6_angstrom_from_the_semiconductors": 8, "structure_from_the_learned_potential": {"lattice_angstrom": [[0.0, 5.329, 0.0], [-4.615, -2.664, 0.0], [-1.956, -2.665, 35.384]], "species": ["Ti", "Rh", "Rh", "Rh", "Si", "Rh", "Rh", "Rh", "Si", "Si", "Si", "C", "C", "C", "Si", "Si", "Si", "C", "C", "C", "Si", "Si", "Si", "C", "C", "C", "Si", "Si", "Si", "C", "C", "C", "Si", "Si", "Si", "C", "C", "C", "Si", "Si", "Si", "C", "C", "C", "Si", "Si", "Si", "C", "C", "C", "Si", "Si", "Si", "C", "C", "C", "Si", "Si", "Si", "Ti", "Rh", "Rh", "Si", "Rh", "Rh", "Rh", "Ti", "Ti", "Rh", "Rh", "Rh", "Ti", "Rh", "Rh", "Rh"], "cartesian_positions_angstrom": [[-4.606, 2.678, -13.813], [-2.309, 1.406, -13.802], [-0.042, 2.639, -13.82], [-2.24, 3.986, -13.81], [-3.077, 0.001, -12.108], [-0.38, 3.765, -11.284], [-1.16, 1.105, -11.281], [-3.07, 3.113, -11.286], [-3.089, 1.443, -9.736], [-1.821, -0.715, -9.736], [-4.322, -0.734, -9.736], [-3.079, 1.76, -7.868], [-4.6, -0.882, -7.868], [-1.553, -0.878, -7.867], [-1.539, 2.664, -7.266], [-4.616, 2.664, -7.26], [-3.078, 0.0, -7.189], [-3.078, -0.0, -5.321], [-0.001, -0.0, -5.359], [-1.539, 2.664, -5.363], [-0.005, 1.774, -4.716], [-1.535, 4.438, -4.716], [-3.077, 1.781, -4.716], [0.0, 1.776, -2.831], [-1.538, 4.441, -2.831], [-3.077, 1.776, -2.831], [-1.538, 0.888, -2.204], [-3.077, -1.776, -2.204], [0.0, 3.553, -2.204], [-1.538, 0.888, -0.317], [-3.077, -1.776, -0.317], [0.0, 3.553, -0.317], [-3.077, 0.0, 0.314], [0.0, 0.0, 0.314], [-1.538, 2.664, 0.314], [-3.077, 0.0, 2.206], [0.0, 0.0, 2.206], [-1.538, 2.664, 2.206], [-1.538, 0.888, 2.831], [-3.077, -1.776, 2.831], [0.0, 3.553, 2.831], [-1.542, 0.891, 4.721], [-3.074, -1.774, 4.721], [-0.0, 3.55, 4.721], [0.0, 1.769, 5.348], [-1.532, 4.446, 5.349], [-3.084, 1.781, 5.35], [-4.614, -0.901, 7.238], [-1.529, 4.45, 7.241], [-3.088, 1.784, 7.242], [-1.537, 2.666, 7.841], [-3.078, 0.003, 7.848], [-4.617, 2.664, 7.916], [-1.531, 2.663, 9.698], [-3.082, 0.0, 9.713], [-0.005, 5.318, 9.908], [-4.617, -0.831, 10.39], [-1.62, 4.391, 10.426], [-2.994, 1.75, 10.431], [-0.056, 0.068, 12.558], [-2.231, 3.989, 12.692], [-2.558, 1.318, 12.7], [-0.109, 2.669, 12.772], [-4.286, -1.334, 14.738], [-4.325, 1.346, 14.818], [-1.988, 0.022, 14.973], [-2.007, 2.646, 15.017], [-3.48, 0.017, 17.114], [-1.158, 1.348, 17.132], [-3.498, 2.675, 17.108], [-1.175, 4.012, 17.153], [-0.416, 0.014, 19.426], [-2.733, -1.336, 19.341], [-0.419, 2.69, 19.357], [-2.705, 1.344, 19.338]]}, "structure_relaxed_in_r2scan": {"lattice_angstrom": [[0.0, 5.329, 0.0], [-4.615, -2.664, 0.0], [-1.933, -2.669, 35.368]], "species": ["Ti", "Rh", "Rh", "Rh", "Si", "Rh", "Rh", "Rh", "Si", "Si", "Si", "C", "C", "C", "Si", "Si", "Si", "C", "C", "C", "Si", "Si", "Si", "C", "C", "C", "Si", "Si", "Si", "C", "C", "C", "Si", "Si", "Si", "C", "C", "C", "Si", "Si", "Si", "C", "C", "C", "Si", "Si", "Si", "C", "C", "C", "Si", "Si", "Si", "C", "C", "C", "Si", "Si", "Si", "Ti", "Rh", "Rh", "Si", "Rh", "Rh", "Rh", "Ti", "Ti", "Rh", "Rh", "Rh", "Ti", "Rh", "Rh", "Rh"], "cartesian_positions_angstrom": [[-4.598, 2.683, -13.794], [-2.298, 1.399, -13.833], [-0.046, 2.643, -13.852], [-2.24, 3.977, -13.833], [-3.081, -0.002, -12.162], [-0.373, 3.756, -11.272], [-1.171, 1.104, -11.267], [-3.063, 3.124, -11.263], [-3.098, 1.434, -9.73], [-1.822, -0.699, -9.731], [-4.311, -0.737, -9.731], [-3.08, 1.758, -7.862], [-4.599, -0.882, -7.863], [-1.552, -0.877, -7.863], [-1.539, 2.664, -7.272], [-4.616, 2.665, -7.263], [-3.077, -0.0, -7.188], [-3.076, -0.0, -5.315], [-0.0, -0.0, -5.356], [-1.538, 2.664, -5.36], [-0.005, 1.774, -4.72], [-1.534, 4.438, -4.72], [-3.076, 1.781, -4.72], [0.0, 1.776, -2.831], [-1.538, 4.441, -2.831], [-3.077, 1.776, -2.831], [-1.538, 0.888, -2.204], [-3.077, -1.776, -2.204], [0.0, 3.553, -2.204], [-1.538, 0.888, -0.317], [-3.077, -1.776, -0.317], [0.0, 3.553, -0.317], [-3.077, 0.0, 0.314], [0.0, 0.0, 0.314], [-1.538, 2.664, 0.314], [-3.077, 0.0, 2.206], [0.0, 0.0, 2.206], [-1.538, 2.664, 2.206], [-1.538, 0.888, 2.831], [-3.077, -1.776, 2.831], [0.0, 3.553, 2.831], [-1.544, 0.894, 4.72], [-3.077, -1.771, 4.72], [-0.004, 3.553, 4.721], [-0.004, 1.772, 5.349], [-1.536, 4.45, 5.35], [-3.087, 1.785, 5.35], [-4.623, -0.893, 7.238], [-1.536, 4.455, 7.239], [-3.094, 1.791, 7.241], [-1.545, 2.675, 7.849], [-3.086, 0.009, 7.85], [-4.625, 2.671, 7.918], [-1.544, 2.685, 9.706], [-3.098, 0.02, 9.712], [-0.015, 5.336, 9.907], [-4.631, -0.812, 10.388], [-1.636, 4.421, 10.44], [-3.006, 1.764, 10.44], [-0.063, 0.055, 12.501], [-2.261, 3.951, 12.7], [-2.563, 1.27, 12.698], [-0.141, 2.655, 12.786], [-4.222, -1.356, 14.723], [-4.278, 1.331, 14.803], [-1.942, 0.013, 14.949], [-1.957, 2.619, 15.03], [-3.456, -0.001, 17.103], [-1.137, 1.331, 17.113], [-3.477, 2.658, 17.09], [-1.143, 4.003, 17.127], [-0.388, 0.004, 19.41], [-2.705, -1.345, 19.301], [-0.403, 2.68, 19.324], [-2.684, 1.339, 19.309]]}}], "notes_on_the_results": {"notes": ["the search could add or remove atoms at the chemical potentials given, as if from a reservoir, and the interface energy includes what that gained; had the two crystals been their only source, with pure elements left over, the same cells would give 1.21 J/m², or less if those elements reacted in turn"]}, "run_times": ["structure search with the learned potential PET-MAD, 2 runs (75 to 143 atoms): 513 to 913 s each on 16 vCPUs (AMD EPYC).", "r²SCAN relaxation in our DFT code (75 atoms): 152 s on 16 vCPUs (Intel Xeon).", "r²SCAN single point in our DFT code (75 atoms): 447 s on 16 vCPUs (Intel Xeon)."]}